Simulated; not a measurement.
{"formula": "Ag3IrO4", "space_group": "P4_122", "property": "magnetic ground state among collinear orders", "method": {"name": "r²SCAN", "program": "The DFT code, and the DFT code for spin–orbit coupling, in r²SCAN's locally collinear form", "known_error": "On insulators without a U in our tests, it told rightly whether a magnet has a net moment or is an antiferromagnet in 124 of 135, missed measured ordered moments by 0.4 μB on average, and gave an order to 9 of 22 that really have none. Its competing phases and elements may have used any of our builds. Put on one zero, their energies agreed within 0.13 meV per atom in nine of ten, but about one magnetic run in fifty ended in another state."}, "notes": ["The moments are spins alone, and a site's is that within a sphere whose radius is about 0.4 of its atom's shortest bond. That holds only a third to three quarters of a 4d or 5d ion's spin.", "A label such as Ag3 counts that element's sites, in the structure's order.", "The values with spin–orbit coupling rest on a further run, with no atom moved and the spins started along c. All the others leave it out.", "With spin–orbit coupling a gap in r²SCAN is usually too narrow, so it needn't be nearer the real one than the gap without.", "The magnetic orders were compared without spin–orbit coupling, which is strong on Ir, and can change which is lowest."], "caution": "Some of these results are doubtful; see the notes after them.", "values": {"magnetic_order": "antiferromagnetic", "kind_of_order_is_decided_in_this_method": true, "net_moment_μB_per_formula_unit": 0.0, "site_moments_μB": {"Ag3": [0.03, -0.03], "Ir": [0.67, -0.67], "O1": [0.1, -0.1], "O2": [0.18, -0.18]}, "with_spin_orbit": {"sizes_of_spin_moments_μB": {"Ir": 0.58, "O": {"from": 0.09, "to": 0.15}}}, "without_it_on_the_same_k_points": {"sizes_of_spin_moments_μB": {"Ir": 0.68, "O": {"from": 0.1, "to": 0.18}}}, "list_of_orders": [{"order": "the ground state's order (spins opposed in none of the Ir–Ir pairs at 3.06 Å and all at 5.79 Å)", "energy_meV_per_magnetic_atom": -36}, {"order": "parallel spins", "energy_meV_per_magnetic_atom": 0}, {"order": "spins opposed in half of the Ir–Ir pairs at 3.06 Å and all at 5.79 Å", "energy_meV_per_magnetic_atom": 18.6}, {"order": "spins opposed in all of the Ir–Ir pairs at 3.06 Å and all at 5.79 Å", "energy_meV_per_magnetic_atom": 50}]}, "structure": {"cell": {"a": 7.225, "c": 8.277}, "sites": [["Ag", "4a", 0, 0.186, 0], ["Ag", "4a", 0, 0.7513, 0], ["Ag", "4b", 0.5, 0.7984, 0], ["Ir", "4b", 0.5, 0.2779, 0], ["O", "8d", 0.0852, 0.3122, 0.7404], ["O", "8d", 0.3072, 0.473, 0.9858]], "relaxed_in": "r²SCAN", "starting_structure": "a calculated one from the Alexandria database"}, "ground_state": {"method": "r²SCAN", "program": "The DFT code, and the DFT code for spin–orbit coupling, in r²SCAN's locally collinear form", "energy_above_hull_meV_per_atom": 54}, "notes_on_the_results": {"notes": ["By their coarse meshes of k-points, the list's energies can be several meV off.", "Spins are parallel out to 5.24 Å, and opposed in all of the Ir–Ir pairs at 5.77 Å and in all at 6.20 Å. The spins form (110) layers 2.3 to 2.8 Å apart, two up and two down.", "This is the lowest state found from 16 collinear starts. The list's distances and energies, per Ir, are from rougher runs with fewer k-points, on the structure relaxed from parallel spins. With the two compared states relaxed and with the full k-points, this state lies 39 meV per Ir below parallel spins. The list leaves out further states, from +56 up.", "Without a U, the gap in r²SCAN of a compound with moments on an open d shell can be several times too narrow.", "The two runs' gaps are none with the coupling and 0.11 eV without it, where one under 0.05 eV counts as none.", "With spin–orbit coupling, Ir's spin density can point many ways within each atom, and r²SCAN has no unique form for that. The run with it takes the locally collinear form, which follows the spin's direction at each point. The gap and Ir's spin can depend strongly on that choice, and on the code. The projected form, which is the DFT code's default and takes only the spin along one axis, tends to give narrower gaps, and the multicollinear form wider ones. None is known to be the most accurate.", "The integral of the spin density's size, whatever its direction, is 1.49 μB per formula unit with the coupling and 1.73 without it."]}}